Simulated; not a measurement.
{"formula": "Sc2S3", "space_group": "Fddd", "property": "point defect", "of": {"defect": "N on S's site", "site": ["S", "32h", 0.1166, 0.3702, 0.2056]}, "method": {"name": "r²SCAN supercell at one k-point, searched from several starting structures in PBEsol, corrected for its size, and set against HSE06's band edges", "program": "VASP 6.6.1, with our DFT code for the band edges and the permittivity, and pydefect 0.10.1 for the correction", "known_error": "Twenty-four acceptors' levels were 0.26 eV from measured ones on average, and mostly too deep; formation energies were 0.5 eV off for Schottky and Frenkel pairs, nearly all in halides, and a like calculation of neutral oxygen vacancies was 0.8 eV off."}, "notes": ["Charges from +1 to −1 were calculated, in a supercell of 60 atoms whose images lie 10.4 Å apart. There, at one mean-value k-point, away from Γ, VASP relaxed nine defect structures with PBEsol, and then, with r²SCAN, the best at each charge that the defect held. A relaxation stops, often at its first step in the second functional, once it is predicted to gain under 4 meV more in the first or 8 meV in the second, and that gain is counted. One that runs out of steps may have up to 50 meV left. The size correction (after Kumagai and Oba) uses a static permittivity of 19 to 20 by axis. Of two sites it is on the one that is lowest at a charge of −1, by 0.06 eV in PBEsol. Its other charges were started only there, and on another site its levels may differ.", "N₂ is taken as no richer than at 1000 K and 1 bar, and all else is at 0 K.", "Only the nearest neighbours are listed, so longer bonds may be left out.", "The remaining notes are on the crystal's structure and ground state.", "The gap in r²SCAN is typically 20 to 30% too narrow, by our tests."], "structure": {"origin_choice": 2, "cell": {"a": 7.414, "b": 10.418, "c": 22.121}, "sites": [["Sc", "16g", 0.125, 0.125, 0.0414], ["Sc", "16g", 0.125, 0.125, 0.3775], ["S", "16e", 0.3654, 0.125, 0.125], ["S", "32h", 0.1166, 0.3702, 0.2056]], "relaxed_in": "r²SCAN", "starting_structure": "a calculated one from the Materials Project"}, "values": {"host_band_gap_eV": 1.99, "stable_charges": [1, -1], "transition_levels": [{"charges": "+1/-1", "above_valence_band_eV": 0.2, "below_conduction_band_eV": 1.79}], "formation_energy_with_fermi_level_at_valence_band_top_eV": {"+1": 2.2, "-1": 2.61}, "formation_energy_with_fermi_level_in_mid_gap_eV": 1.61, "growth_for_these_energies": {"favours_the_defect": "most", "chemical_potentials_from_elements_at_0_K_eV": {"N": -1.03, "S": -1.44}, "in_equilibrium_with": ["N₂ gas at 1000 K and 1 bar", "solid ScN from the Materials Project"]}}, "ground_state": {"method": "r²SCAN", "program": "our DFT code", "energy_above_hull_meV_per_atom": 0, "magnetic_order": "none"}, "notes_on_the_results": {"notes": ["Aligned by the mean electrostatic potential, HSE06's valence-band top lies 0.31 eV below r²SCAN's, and its conduction-band bottom 0.30 eV above r²SCAN's, whose gap is 1.39 eV with the supercell's settings. Unless it is said below, a deep level stays put while those edges move, so its depth changes by that edge's shift.", "The level (+1/−1) takes more than one electron at once (negative U), and there the charge 0 lies 0.18 eV higher by a hydrogen-like estimate.", "At a charge of −1, it has 4 Sc at 2.09 to 2.24 Å, where S had 4 Sc at 2.56 to 2.61 Å, and lies 0.5 Å off the site. At a charge of +1, it has 1 S at 1.81 Å and 3 Sc at 2.08 to 2.76 Å, where S had 4 Sc at 2.56 to 2.61 Å (of which 1 Sc is now 3.03 Å away), and lies 1.2 Å off the site."]}, "run_times": {"this_property": ["Our DFT code, r²SCAN single point (20 atoms, 24 k-points): 10 s on 4 vCPUs (AMD EPYC).", "Our DFT code, HSE06 single point (20 atoms, 48 k-points): 1.7 min on 32 vCPUs (AMD EPYC).", "Our DFT code, r²SCAN single point with band energies (20 atoms, 63 k-points, bands at 4 k-points): 13 s on 4 vCPUs (AMD EPYC).", "Our DFT code, r²SCAN DFPT Γ-point phonons, permittivity and Born charges with their ground state (20 atoms, 48 k-points, further k-points of its own for the field's response): 70 s on 16 vCPUs (AMD EPYC).", "pydefect, finite-size charge corrections, 17 runs: 2 to 3 s each on 4 vCPUs (AMD EPYC), summing to 44 s.", "Its runs, timed or not, include those on the perfect crystal, and any on an element, but not those behind its hull of competing phases."]}}